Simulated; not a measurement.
{"formula": "NaGaCr2O8", "space_group": "C2/m", "property": "phonon spectrum", "method": {"name": "harmonic phonons by finite displacements in r²SCAN", "program": "The DFT code for the forces and phonopy 4.13 for the interpolation, with our own scripts for the force constants and sums", "known_error": "In our tests of r²SCAN on insulators without moments, the highest optical frequency at Γ, without any longitudinal shift, was typically 1.3% from the measured one (91 crystals) and the entropy at 298 K 1.2% (62), with nine in ten within about 6 and 4%, but one soft polar mode was 30% too low."}, "notes": ["The force constants are from frozen waves at 6 distinct wavevectors, on a superlattice that is at least 10 Å across.", "The LO–TO splitting is from Born charges and ε∞ found by perturbation theory with r²SCAN.", "The optical frequencies at Γ are without the shift of the longitudinal modes.", "The sums over the modes are given whether or not the crystal survives to each temperature, and leave out anharmonicity and thermal expansion.", "An instability between the calculated wavevectors could be missed, as could a weak one to a uniform strain.", "The Debye temperature is that of a Debye spectrum with the same mean frequency, and can lie far from the usual one, which rests on the sound waves.", "The dispersion's lines are in the reciprocal axes of the conventional cell, and run from Γ up to the wave that doubles the primitive cell. A point with * is interpolated, which is least sure for the lowest branches, and can make a real mode imaginary. At ζ = 0 the longitudinal modes have their shift for that direction.", "Wavevectors q are in the reciprocal axes of the conventional cell.", "The remaining notes are on the crystal's structure and ground state.", "The gap in r²SCAN is typically 20 to 30% too narrow, by our tests."], "values": {"has_imaginary_modes": false, "highest_frequency_cm-1": 1067, "optical_frequencies_at_gamma_cm-1": [112, 119, 123, 125, 148, 154, 159, 167, 204, 221, 225, 230, 255, 294, 320, 364, 369, 374, 404, 409, 414, 414, 445, 456, 465, 796, 840, 857, 870, 951, 963, 1013, 1048], "highest_longitudinal_frequency_at_gamma_cm-1": 1067, "frequencies_at_zone_boundary_cm-1": {"q = (0, 0, 1/2)": [43, 61, 62, 74, 108, 120, 123, 157, 163, 166, 181, 202, 209, 219, 221, 273, 297, 334, 366, 371, 376, 401, 408, 411, 414, 444, 458, 478, 797, 839, 855, 871, 962, 973, 1052, 1062], "q = (1, 0, 1/2)": [46, 68, 88, 91, 130, 154, 154, 159, 172, 182, 200, 203, 209, 223, 244, 256, 257, 312, 342, 362, 375, 376, 411, 411, 414, 459, 462, 484, 812, 854, 897, 909, 958, 1004, 1019, 1049], "q = (1, 0, 0)": [47, 79, 93, 96, 118, 126, 143, 165, 174, 189, 191, 198, 215, 242, 247, 251, 266, 315, 341, 364, 373, 379, 400, 407, 420, 453, 467, 488, 812, 855, 903, 907, 954, 996, 1037, 1040], "q = (1/2, 1/2, 0)": [69, 81, 104, 106, 124, 124, 151, 174, 176, 196, 205, 218, 230, 234, 243, 259, 278, 307, 330, 351, 370, 396, 405, 421, 426, 439, 470, 472, 827, 860, 881, 907, 958, 1009, 1026, 1027], "q = (1/2, 1/2, 1/2)": [74, 87, 95, 113, 131, 138, 161, 171, 175, 189, 199, 206, 218, 240, 247, 264, 274, 307, 330, 350, 375, 393, 408, 408, 424, 444, 470, 471, 826, 858, 889, 905, 950, 1002, 1030, 1035]}, "dispersion_cm-1": {"(ζ, 0, 0)": {"ζ = 0": [0, 0, 0, 112, 119, 123, 125, 148, 154, 159, 168, 204, 225, 229, 255, 277, 294, 328, 364, 369, 374, 404, 409, 414, 429, 445, 456, 469, 796, 840, 857, 909, 963, 984, 1042, 1048], "ζ = 1/2*": [48, 49, 71, 110, 114, 117, 144, 150, 154, 172, 177, 211, 222, 226, 253, 263, 290, 309, 356, 366, 381, 396, 402, 404, 425, 447, 462, 481, 804, 848, 879, 908, 959, 991, 1039, 1044], "ζ = 1": [47, 79, 93, 96, 118, 126, 143, 165, 174, 189, 191, 198, 215, 242, 247, 251, 266, 315, 341, 364, 373, 379, 400, 407, 420, 453, 467, 488, 812, 855, 903, 907, 954, 996, 1037, 1040]}, "(0, ζ, 0)": {"ζ = 0": [0, 0, 0, 114, 119, 123, 125, 148, 154, 159, 167, 221, 225, 230, 234, 294, 305, 320, 364, 374, 375, 404, 409, 414, 414, 445, 463, 465, 796, 857, 870, 951, 963, 969, 1013, 1048], "ζ = 1/2*": [63, 97, 102, 116, 125, 132, 157, 157, 164, 193, 205, 216, 226, 235, 256, 272, 283, 290, 334, 354, 374, 389, 397, 420, 437, 440, 452, 479, 848, 849, 879, 917, 948, 1007, 1022, 1029], "ζ = 1": [47, 79, 93, 96, 118, 126, 143, 165, 174, 189, 191, 198, 215, 242, 247, 251, 266, 315, 341, 364, 373, 379, 400, 407, 420, 453, 467, 488, 812, 855, 903, 907, 954, 996, 1037, 1040]}, "(0, 0, ζ)": {"ζ = 0": [0, 0, 0, 112, 119, 123, 131, 148, 154, 159, 172, 204, 222, 225, 239, 255, 294, 333, 367, 369, 374, 404, 409, 414, 414, 445, 456, 476, 796, 840, 857, 870, 963, 972, 1048, 1064], "ζ = 1/4*": [28, 39, 43, 88, 117, 122, 136, 147, 153, 167, 177, 203, 216, 221, 230, 265, 295, 334, 366, 370, 375, 403, 409, 412, 414, 444, 457, 477, 797, 840, 856, 871, 962, 972, 1050, 1063], "ζ = 1/2": [43, 61, 62, 74, 108, 120, 123, 157, 163, 166, 181, 202, 209, 219, 221, 273, 297, 334, 366, 371, 376, 401, 408, 411, 414, 444, 458, 478, 797, 839, 855, 871, 962, 973, 1052, 1062]}}, "density_of_states": {"bin_width_cm-1": 100, "percent_of_modes": [8, 23, 17, 13, 17, 0, 0, 0, 9, 7, 7]}, "mean_frequency_cm-1": 410, "mean_frequency_by_element_cm-1": {"Na": 164, "Ga": 216, "Cr": 453, "O": 454}, "debye_temperature_of_the_mean_frequency_K": 787, "widest_gap_cm-1": 308, "branch_groups": [{"branches": 28, "range_cm-1": [0, 488], "kinetic_energy_percent": {"O": 64, "Cr": 15, "Ga": 11, "Na": 11}}, {"branches": 8, "range_cm-1": [796, 1067], "kinetic_energy_percent": {"O": 76, "Cr": 24}}], "zero_point_energy_meV_per_atom": 76.3, "vibrational_free_energy_meV_per_atom": {"50 K": 76, "100 K": 74, "200 K": 65, "298 K": 48, "600 K": -38, "1000 K": -206}, "vibrational_entropy_J_per_K_mol_atoms": {"50 K": 1.5, "100 K": 5.3, "200 K": 13.2, "298 K": 19.8, "600 K": 34.0, "1000 K": 45.9}, "isochoric_heat_capacity_J_per_K_mol_atoms": {"50 K": 3.2, "100 K": 8.2, "200 K": 14.6, "298 K": 18.0, "600 K": 22.4, "1000 K": 23.9}, "isochoric_specific_heat_at_298_K_J_per_g_K": 0.664, "mean_on_site_force_constant_N_per_m": {"Na": 41, "Ga": 244, "Cr": 1002, "O": 282}, "rms_displacement_along_one_axis_at_298_K_Å": {"Na": 0.141, "Ga": 0.09, "Cr": 0.088, "O": 0.118}, "rms_displacement_along_one_axis_at_0_K_Å": {"Na": 0.072, "Ga": 0.04, "Cr": 0.04, "O": 0.064}, "rms_displacement_by_axis_at_298_K_Å": {"Na": {"a": 0.153, "b": 0.156, "c": 0.11}, "Ga": {"a": 0.094, "b": 0.076, "c": 0.098}, "Cr": {"a": 0.095, "b": 0.075, "c": 0.093}, "O": {"a": 0.125, "b": 0.108, "c": 0.119}}}, "structure": {"cell": {"a": 8.435, "b": 5.461, "c": 6.819, "beta": 90.57}, "sites": [["Na", "2a", 0, 0, 0], ["Ga", "2c", 0, 0, 0.5], ["Cr", "4i", 0.3624, 0, 0.7254], ["O", "4i", 0.2295, 0, 0.5501], ["O", "4i", 0.281, 0, 0.934], ["O", "8j", 0.026, 0.2474, 0.294]], "relaxed_in": "r²SCAN", "starting_structure": "a calculated one from the Materials Cloud three-dimensional crystals database, as copied in the data set Massive Atomic Diversity"}, "ground_state": {"method": "r²SCAN", "program": "dft", "energy_above_hull_meV_per_atom": 0, "magnetic_order": "none"}, "notes_on_the_results": {"notes": ["The zone's boundary is listed only where a wave doubles the cell. The softest mode there has 39% of its kinetic energy on O, 33% on Cr and 28% on Ga, and moves the atoms mostly along a."]}, "run_times": {"this_property": ["r²SCAN single point, 27 runs (12 atoms, 144 k-points): 17 to 34 s each on 4 vCPUs, summing to 12 min.", "r²SCAN single point, 74 runs (24 atoms, 72 k-points): 13 to 29 s each on 16 vCPUs (AMD EPYC), summing to 22 min.", "r²SCAN DFPT permittivity and Born charges with their ground state (12 atoms, 96 k-points, further k-points of its own for the field's response): 10 s on 16 vCPUs (AMD EPYC).", "phonopy, phonon spectrum and thermal properties from given force constants (12 atoms): 3 s on 4 vCPUs (AMD EPYC).", "phonopy, phonon density of states from given force constants (12 atoms): 2 s on 4 vCPUs (AMD EPYC).", "phonopy, phonon dispersion from given force constants (12 atoms): 1 s on 4 vCPUs (AMD EPYC).", "Together these used 6.7 vCPU-hours."]}}